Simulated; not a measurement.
{"formula": "V2Mn2Ga", "space_group": "I4mm", "property": "electric field gradients and quadrupole couplings", "method": {"name": "r²SCAN", "program": "dft", "known_error": "In our tests on 74 crystals, none a known magnet or with a U, 83 quadrupole couplings lay typically 10% from the measured ones, but small ones can be far off, and in four salts with nearly degenerate d orbitals Fe's Mössbauer splittings were mostly 1.6 to 3 times too large."}, "notes": ["The gradients are for atoms at rest. Vzz is the tensor's principal value of largest size. A coupling is the size of eQVzz/h, for the isotope's tabulated quadrupole moment Q (Stone, IAEA, INDC(NDS)-0833, 2021). A site's number counts its element's sites in the structure's order.", "The gradients are those of the magnetic state, whose order, uneven filling of the orbitals or slight distortion can give a site a gradient or an asymmetry that the structure's symmetry forbids. Where it makes a site's atoms differ, the largest is given. An NQR line leaves out the hyperfine field of that order, which would split it.", "The remaining notes are on the crystal's structure and ground state.", "r²SCAN can give a metal moments that are too large, or that the real one lacks, and can choose the wrong order.", "r²SCAN's large moments on V or Mn made several metals' volumes over 5% too large in our tests."], "values": {"sites": {"V1": {"Vzz_1e21_V_per_m2": 1.34, "asymmetry": 0.0, "isotope": "51V", "quadrupole_coupling_size_MHz": 1.68, "highest_NQR_line_MHz": 0.361}, "V2": {"Vzz_1e21_V_per_m2": -2.58, "asymmetry": 0.0, "isotope": "51V", "quadrupole_coupling_size_MHz": 3.25, "highest_NQR_line_MHz": 0.696}, "Mn1": {"Vzz_1e21_V_per_m2": -2.09, "asymmetry": 0.0, "isotope": "55Mn", "quadrupole_coupling_size_MHz": 16.7, "highest_NQR_line_MHz": 5.0}, "Mn2": {"Vzz_1e21_V_per_m2": -0.31, "asymmetry": 0.0, "isotope": "55Mn", "quadrupole_coupling_size_MHz": 2.48, "highest_NQR_line_MHz": 0.743}, "Ga": {"Vzz_1e21_V_per_m2": -4.67, "asymmetry": 0.0, "Vzz_axis": "along c (along its bonds to Mn and V)", "isotope": "69Ga", "quadrupole_coupling_size_MHz": 19.3, "highest_NQR_line_MHz": 9.64}}}, "structure": {"cell": {"a": 3.129, "c": 14.352}, "sites": [["V", "2a", 0, 0, 0], ["V", "2a", 0, 0, 0.2036], ["Mn", "2a", 0, 0, 0.408], ["Mn", "2a", 0, 0, 0.608], ["Ga", "2a", 0, 0, 0.8064]], "relaxed_in": "r²SCAN", "starting_structure": "a calculated one from the Alexandria database"}, "ground_state": {"method": "r²SCAN", "program": "dft", "energy_above_hull_meV_per_atom": 30, "magnetic_order": "ferrimagnetic"}, "notes_on_the_results": {"notes": ["By Löwdin's projections, Ga's p orbital along the axis of Vzz holds 1.05 electrons, and the two across it 0.87 each on average. These counts move charge from anions to cations, so they compare only between sites with like neighbours, and to about 0.03 electron. In our tests an imbalance of under 0.2 electron followed the gradient poorly.", "At V1, V2, Mn1 and Mn2, a coarser mesh of k-points may change the gradient by up to a quarter, or by 0.04 × 10²¹ V/m² where it is small."]}, "run_times": {"this_property": ["r²SCAN single point with electric field gradients (5 atoms, 6,561 k-points, spin-polarised): 46 s on 16 vCPUs (AMD EPYC).", "r²SCAN single point with electric field gradients (5 atoms, 2,700 k-points, spin-polarised): 2.2 min on 4 vCPUs (AMD EPYC).", "r²SCAN single point (5 atoms, 1,600 k-points, spin-polarised): 1.9 min on 4 vCPUs (AMD EPYC).", "Together these used 29 vCPU-minutes."]}}